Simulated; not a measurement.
{"formula": "La4Pt3Ga", "space_group": "Pmm2", "property": "optical response and colour of a metal", "method": {"name": "r²SCAN", "program": "dft", "known_error": "In our tests on 21 metals, its reflectance near 633 nm missed the measured one by 4 percentage points in the median, but by 19 to 28 in copper, TiN and AuAl₂, and in an earlier test by 38 in VN."}, "notes": ["The spectrum is that of independent particles, without local fields or spin–orbit coupling. The free electrons' damping isn't calculated, but taken as 0.1 eV. The transitions between bands are smeared by 0.1 eV, and their lifetimes, which would smooth peaks and dips, are left out.", "A reflectance is a flat surface's at normal incidence, and the colour is that of its mirror reflection in daylight. They and ε are means over polarisations. The film is free-standing and has that mean ε, and the sunlight is AM1.5G. The sphere is far smaller than the wavelength, and a value for a range is a mean over photon energy.", "r²SCAN misplaces the f levels of La, so the transitions from or to them are unreliable.", "The lowest plasmon is taken as the first energy at which ε₁ rises through zero with an ε₂ under 2, or under 5 if that zero is sharp. The strongest peak of energy loss can lie far higher. Over 8 eV ε₁ often grazes zero, so the plasmon can be many eV wide, and another zero could have counted. Its energy hasn't been tested against measurement."], "structure": {"cell": {"a": 4.019, "b": 4.532, "c": 11.409}, "sites": [["La", "1a", 0, 0, 0], ["La", "1b", 0, 0.5, 0.2836], ["La", "1c", 0.5, 0, 0.5049], ["La", "1d", 0.5, 0.5, 0.7668], ["Pt", "1a", 0, 0, 0.7301], ["Pt", "1b", 0, 0.5, 0.5486], ["Pt", "1c", 0.5, 0, 0.2164], ["Ga", "1d", 0.5, 0.5, 0.0685]], "relaxed_in": "r²SCAN", "starting_structure": "a calculated one from the Alexandria database"}, "values": {"unscreened_plasma_energy_of_free_electrons_eV": 3.36, "least_unscreened_plasma_energy_over_polarisations_eV": 2.28, "polarisation_of_plasmon_and_onset": "along b", "lowest_plasmon_eV": 12.01, "interband_onset_eV": null, "reflectance_percent": {"450 nm": 44, "550 nm": 44, "633 nm": 46, "650 nm": 48}, "permittivity_at_633_nm": {"ε1": -0.77, "ε2": 12}, "interband_ε2": {"0.5 eV": 76, "0.75 eV": 46, "1 eV": 33, "1.25 eV": 24, "1.5 eV": 18, "2 eV": 12, "3 eV": 11, "5 eV": 8.5}, "plasmonic_quality_−ε1/ε2_at_633_nm": 0.06, "colour_CIELAB": {"L*": 72, "a*": 1, "b*": 1, "C*": 2}, "sunlight_absorbed_by_an_opaque_piece_percent": 44, "daylight_through_a_10_nm_film_percent": 35, "width_of_hyperbolic_range_eV": 0.0, "absorption_of_a_small_sphere_in_water_um2_per_um3": {"400 to 700 nm": 19, "700 to 1350 nm": 7.0}, "mean_interband_ε2_from_800_to_2500_nm": 36}, "ground_state": {"method": "r²SCAN", "program": "dft", "energy_above_hull_meV_per_atom": 27, "magnetic_order": "none"}, "notes_on_the_results": {"notes": ["The free electrons' plasma energy is 3.36 eV (3.7 along a, 3.9 along b and 2.3 along c). The plasmon is given for light polarised along b, where the crystal conducts best. That polarisation's ε₁ first rises through zero at 1.94 eV, but with an ε₂ of 11 that is too damped to count as a plasmon. The lowest zero that is sharp, or has little loss, is the plasmon at 12.01 eV.", "For light polarised along b, the ε₂ of the transitions between bands is already over 1 at 0.3 eV, the lowest energy that is looked at, so no onset is given. A clear window, in which it stays under 1 just above the plasmon, is looked for only where the plasmon lies under 5 eV.", "At 633 nm, by axis, ε is −1.2 + 11i along a, 0.25 + 11i along b and −1.4 + 13i along c. Depending on the polarisation, it reflects 47% along a, 43% along b and 49% along c, a contrast of 6 points.", "The absorption of a small sphere of it in water has no strong, clear peak between 0.5 and 5 eV, but rises to 57 μm² per μm³ by 5 eV. The sphere's plasmon needs ε₁ near −3.5 and a small ε₂.", "From 2.84 eV to 3.56 eV, ε₁ is negative for one polarisation and positive for another, and that is the widest of several such stretches. But to count as hyperbolic it has to be larger in size than ε₂ in both, and no such range is 0.05 eV wide. Within that stretch it comes nearest at 3.28 eV, where ε is 3.0 + 12i along a, −1.0 + 11i along b and 1.2 + 11i along c."]}, "run_times": {"this_property": ["r²SCAN single point with independent-particle optics (8 atoms, 288 k-points, 144-point k-mesh for the optics, 179 bands, k·p interpolation between the k-points): 2.5 min on 4 vCPUs (AMD EPYC)."]}}